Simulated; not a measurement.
{"material": "amorphous SiO₂/largely crystalline HfO₂ with an oxide layer of 75% Sr and 25% Li", "family": "dipole layers between amorphous silica and largely crystalline hafnia", "design": {"dopant": "Sr", "codopant": "Li", "share": 25}, "added_cations_1e14_per_cm2": {"Li": 1.81, "Sr": 5.44}, "method": "Learned potentials made this structure. NEP89 quenched the two films, and PET-MAD relaxed them, and then, with every mass set to 25 u, melted the middle of the stack at 5000 K, held it at 3200 K for 4.5 ps, cooled it to 1400 K in 9 ps and then to 100 K, and relaxed it. r²SCAN at 500 eV (PAW, Γ point, dipole correction) then relaxed it for up to 12 steps, towards 0.12 eV/Å. Atoms tagged 0 stayed where the potentials put them, and those tagged 2 moved as one body. The undoped stacks' and crystalline oxides' values were calculated beforehand in the DFT code, with the same PAW files. A threshold shift is the vacuum step of a blank, which is the same stack with a layer of HfO₂, less this stack's.", "check_against_measurements": "This method missed its check: for six elements, differences between mean shifts were 0.32 V off, where 0.25 was allowed and predicting no change gives 0.44. That supports a large change's direction, and not its size. The other quantities are unchecked. No measured shift was compared for Li. Measured with Sr alone, in other stacks: the most negative of five caps of unknown dose (Kirsch et al., Applied Physics Letters, 2008), whose shifts were 0.25 to 0.6 V in size (Sivasubramani et al., VLSI Symposium 2007).", "limits": "There is no silicon channel, gate metal or fixed charge, and the layer was put at the interface by hand. The potentials have no explicit long-range electrostatics. PET-MAD's energies favour large dipoles more than r²SCAN's do, so it probably exaggerates differences between layers. The slab's free faces can set its gap. The melt's height is fixed by an assumed volume for each oxide, which the added thickness mostly repeats.", "note": "This is one small glass. Its step scatters from glass to glass by 0.6 to 1.2 V, depending on the layer, so only the mean of many is a prediction. A state's shares are as the DFT code divides it among the atoms, and another division would give other shares.", "zero_of_the_shifts": "The blank only adds HfO₂ to HfO₂, which should shift nothing, yet its vacuum step lies 0.26 ± 0.05 V from that of the stack with no layer, for an unknown cause. So the zero of these shifts is unsure by about that much, and those from the blank were mostly more negative than the measured ones.", "threshold_shift_of_all_cells_V": {"mean": -1.219, "standard_error": 0.075, "cells": 128, "mean_from_the_stack_with_no_layer": -0.954}, "r2SCAN": {"vacuum_step_hafnia_less_silica_eV": -1.209, "slab_gap_eV": 4.001, "highest_filled_state_shares": {"O": 0.94, "Si": 0.0, "Hf": 0.04, "Sr": 0.02, "Li": 0.0}, "lowest_empty_state_shares": {"O": 0.4, "Si": 0.0, "Hf": 0.56, "Sr": 0.03, "Li": 0.01}, "threshold_shift_V": -0.451, "largest_force_left_eV_per_angstrom": 0.106, "dopants": {"Li": {"effective_coordination_number": 3.26, "oxygen_bond_angstrom": 1.895, "share_of_its_oxygens_on_Si": 0.43, "share_of_its_oxygens_on_Hf": 0.57}, "Sr": {"effective_coordination_number": 4.96, "oxygen_bond_angstrom": 2.555, "share_of_its_oxygens_on_Si": 0.46, "share_of_its_oxygens_on_Hf": 0.54}}, "Si_O_Si_bridges": 46, "oxygens_on_one_Si": 5, "O_O_bonds": 0}, "structure_from_the_learned_potentials": {"cell_angstrom": [10.5, 10.5, 29.0], "elements": "O O O O O O Si O O O O Si O Si O O O O O O Si Si O O O Si O O Si Si O O Si O O O Si Si O O O Si O Si O Si O O O O O Si Si Si O O Si Si O Si O Si O Si O O O Si O O O Si O Hf Hf O O Hf O Hf Hf O O Hf O O Hf O O O O O Hf Hf Hf O O O O O O Hf O Hf O O O Hf O Hf O Hf Hf Hf O O Hf O O O O O O Hf O O O O O O O O Hf O O O Hf Hf O O Hf Hf O O O O Sr Li O Sr O Sr O O Sr O Li Sr Sr", "tags": "011100101001001010101011100101000010110010110100011001110010010011011101122211221122222221111111222122221222111221111121211112221121122121222111111111111111111", "positions_angstrom": [[5.513, 0.102, 5.668], [9.909, 0.701, 10.113], [10.296, 6.485, 12.206], [6.125, 7.31, 10.618], [1.048, 9.253, 6.432], [4.401, 6.578, 8.556], [4.372, 3.202, 9.765], [0.268, 1.223, 5.627], [3.973, 0.372, 12.391], [9.171, 1.807, 7.613], [7.974, 6.078, 5.499], [3.011, 1.725, 12.369], [6.774, 4.021, 6.477], [9.333, 6.546, 8.241], [6.15, 1.942, 12.192], [2.059, 8.61, 8.745], [10.068, 8.711, 10.668], [5.366, 3.629, 8.559], [9.192, 6.494, 9.846], [2.837, 3.448, 9.119], [5.07, 7.737, 9.484], [8.251, 4.642, 6.278], [4.899, 4.134, 11.028], [8.128, 7.86, 12.098], [3.887, 2.914, 13.089], [6.03, 10.327, 8.682], [4.247, 4.987, 6.514], [6.356, 0.279, 10.155], [10.263, 1.562, 8.766], [2.406, 8.62, 10.297], [8.074, 7.434, 7.686], [4.642, 2.486, 6.26], [9.298, 1.867, 5.993], [9.106, 3.44, 5.556], [10.456, 10.371, 12.693], [2.879, 0.58, 6.167], [5.431, 0.605, 11.506], [1.376, 6.046, 12.012], [4.71, 0.629, 8.142], [7.489, 8.835, 5.572], [10.427, 0.805, 15.068], [4.408, 0.924, 6.552], [2.045, 7.347, 11.225], [0.964, 0.18, 14.03], [7.22, 0.104, 7.629], [5.332, 3.406, 12.441], [5.75, 8.758, 8.445], [9.016, 5.047, 7.667], [2.831, 7.26, 6.611], [1.885, 2.277, 11.312], [1.766, 9.981, 10.898], [1.318, 0.357, 6.548], [1.547, 7.996, 7.338], [1.582, 3.41, 10.173], [2.101, 5.857, 13.398], [1.379, 4.816, 10.939], [7.268, 7.373, 6.252], [4.265, 6.544, 6.934], [6.103, 9.632, 12.233], [5.257, 3.793, 6.946], [1.049, 0.831, 8.084], [6.48, 8.047, 12.041], [5.643, 7.14, 6.292], [7.098, 10.354, 6.017], [4.337, 1.739, 10.509], [4.019, 8.634, 10.381], [0.276, 7.023, 7.62], [0.154, 10.149, 11.089], [1.957, 1.446, 13.637], [0.25, 3.004, 9.358], [8.124, 0.929, 5.355], [9.385, 7.35, 11.196], [8.564, 0.139, 17.4], [0.38, 1.907, 23.214], [0.381, 7.162, 23.212], [5.633, 3.06, 23.636], [3.716, 9.82, 17.687], [5.705, 3.572, 18.302], [9.134, 8.311, 23.637], [9.131, 9.747, 22.109], [0.49, 0.36, 19.521], [9.13, 10.085, 20.017], [2.125, 8.309, 23.639], [7.38, 7.163, 23.218], [7.38, 0.658, 21.628], [3.88, 0.657, 21.626], [2.131, 4.496, 22.116], [5.631, 8.311, 23.645], [9.131, 5.869, 23.586], [9.137, 4.74, 19.986], [2.111, 1.677, 19.524], [2.095, 6.978, 18.913], [7.437, 1.56, 16.398], [5.574, 8.653, 17.337], [7.347, 0.167, 19.241], [5.332, 7.114, 18.803], [7.384, 3.384, 21.821], [3.88, 5.909, 21.631], [0.384, 5.9, 21.633], [10.297, 2.02, 18.576], [0.382, 3.374, 21.824], [3.88, 7.16, 23.217], [5.628, 0.62, 23.583], [2.129, 9.745, 22.107], [7.383, 2.3, 18.733], [0.38, 8.624, 21.814], [2.133, 5.867, 23.587], [5.632, 4.5, 22.112], [5.879, 7.288, 13.296], [3.744, 0.352, 19.4], [0.473, 4.572, 17.969], [5.63, 9.748, 22.113], [9.134, 4.498, 22.115], [7.31, 6.42, 19.432], [7.311, 8.537, 18.808], [9.353, 7.046, 18.871], [2.257, 3.26, 18.35], [5.557, 10.102, 19.996], [2.128, 3.056, 23.644], [9.984, 8.085, 15.901], [3.881, 3.383, 21.826], [2.135, 4.644, 20.029], [2.152, 9.748, 20.057], [3.778, 6.022, 19.488], [5.667, 4.84, 19.998], [9.129, 0.617, 23.581], [3.881, 8.631, 21.828], [0.38, 0.65, 21.629], [7.331, 5.051, 17.964], [1.918, 9.485, 14.484], [7.379, 5.91, 21.633], [2.178, 2.576, 16.544], [9.09, 8.62, 17.495], [9.131, 3.059, 23.641], [5.629, 5.869, 23.585], [7.299, 0.9, 14.642], [7.381, 1.914, 23.21], [0.447, 5.943, 19.487], [7.38, 8.631, 21.826], [2.129, 0.615, 23.58], [3.88, 1.91, 23.212], [9.12, 3.56, 18.265], [4.312, 2.155, 18.564], [4.472, 7.712, 15.966], [5.917, 2.988, 16.402], [7.257, 8.183, 16.264], [0.613, 3.259, 15.002], [7.253, 2.394, 13.585], [8.902, 3.046, 16.328], [6.25, 5.919, 15.215], [6.108, 0.211, 17.376], [1.952, 8.302, 16.694], [3.867, 4.65, 18.015], [0.395, 9.678, 17.932], [8.468, 9.304, 14.318], [6.267, 4.148, 13.475], [10.319, 0.763, 16.888], [3.568, 7.958, 13.556], [4.08, 1.282, 15.908]]}, "structure_after_r2SCAN": {"cell_angstrom": [10.5, 10.5, 29.0], "elements": "O O O O O O Si O O O O Si O Si O O O O O O Si Si O O O Si O O Si Si O O Si O O O Si Si O O O Si O Si O Si O O O O O Si Si Si O O Si Si O Si O Si O Si O O O Si O O O Si O Hf Hf O O Hf O Hf Hf O O Hf O O Hf O O O O O Hf Hf Hf O O O O O O Hf O Hf O O O Hf O Hf O Hf Hf Hf O O Hf O O O O O O Hf O O O O O O O O Hf O O O Hf Hf O O Hf Hf O O O O Sr Li O Sr O Sr O O Sr O Li Sr Sr", "tags": "011100101001001010101011100101000010110010110100011001110010010011011101122211221122222221111111222122221222111221111121211112221121122121222111111111111111111", "positions_angstrom": [[5.513, 0.102, 5.668], [9.861, 0.694, 10.081], [10.234, 6.472, 12.195], [6.062, 7.297, 10.623], [1.048, 9.253, 6.432], [4.401, 6.578, 8.556], [4.367, 3.198, 9.758], [0.268, 1.223, 5.627], [3.914, 0.417, 12.381], [9.171, 1.807, 7.613], [7.974, 6.078, 5.499], [2.948, 1.759, 12.429], [6.774, 4.021, 6.477], [9.333, 6.546, 8.241], [6.122, 1.972, 12.16], [2.059, 8.61, 8.745], [9.964, 8.724, 10.716], [5.366, 3.629, 8.559], [9.165, 6.504, 9.842], [2.837, 3.448, 9.119], [5.038, 7.753, 9.481], [8.251, 4.642, 6.278], [4.838, 4.138, 11.032], [8.026, 7.814, 12.121], [3.87, 2.926, 13.119], [6.03, 10.327, 8.682], [4.247, 4.987, 6.514], [6.351, 0.268, 10.159], [10.263, 1.562, 8.766], [2.372, 8.638, 10.302], [8.074, 7.434, 7.686], [4.642, 2.486, 6.26], [9.298, 1.867, 5.993], [9.106, 3.44, 5.556], [10.348, 10.477, 12.662], [2.879, 0.58, 6.167], [5.382, 0.641, 11.476], [1.318, 6.057, 11.99], [4.71, 0.629, 8.142], [7.489, 8.835, 5.572], [10.246, 0.959, 15.011], [4.408, 0.924, 6.552], [1.986, 7.371, 11.225], [0.799, 0.288, 14.017], [7.22, 0.104, 7.629], [5.301, 3.421, 12.44], [5.75, 8.758, 8.445], [9.016, 5.047, 7.667], [2.831, 7.26, 6.611], [1.889, 2.314, 11.322], [1.692, 9.979, 10.903], [1.318, 0.357, 6.548], [1.547, 7.996, 7.338], [1.582, 3.426, 10.166], [2.013, 5.865, 13.388], [1.35, 4.843, 10.902], [7.268, 7.373, 6.252], [4.265, 6.544, 6.934], [6.051, 9.648, 12.228], [5.257, 3.793, 6.946], [1.049, 0.831, 8.084], [6.376, 8.043, 12.048], [5.643, 7.14, 6.292], [7.098, 10.354, 6.017], [4.355, 1.727, 10.454], [3.984, 8.658, 10.375], [0.276, 7.023, 7.62], [0.08, 10.156, 11.087], [1.875, 1.509, 13.67], [0.25, 2.997, 9.365], [8.124, 0.929, 5.355], [9.298, 7.345, 11.214], [8.178, 0.29, 17.314], [-0.017, 2.087, 23.147], [-0.016, 7.342, 23.145], [5.236, 3.24, 23.568], [3.348, 9.979, 17.62], [5.323, 3.739, 18.225], [8.737, 8.492, 23.57], [8.734, 9.927, 22.041], [0.087, 0.507, 19.452], [8.732, 10.238, 19.953], [1.728, 8.49, 23.571], [6.983, 7.344, 23.15], [6.983, 0.838, 21.56], [3.483, 0.838, 21.558], [1.734, 4.676, 22.048], [5.234, 8.491, 23.578], [8.734, 6.05, 23.518], [8.728, 4.904, 19.914], [1.697, 1.827, 19.392], [1.702, 7.124, 18.858], [7.054, 1.712, 16.321], [5.22, 8.8, 17.276], [6.963, 0.332, 19.165], [4.951, 7.283, 18.759], [6.987, 3.564, 21.754], [3.484, 6.089, 21.563], [-0.013, 6.081, 21.566], [9.825, 2.14, 18.535], [-0.015, 3.555, 21.756], [3.483, 7.34, 23.15], [5.231, 0.8, 23.515], [1.732, 9.925, 22.04], [6.978, 2.464, 18.664], [-0.016, 8.805, 21.747], [1.736, 6.048, 23.52], [5.235, 4.68, 22.044], [5.714, 7.318, 13.292], [3.35, 0.518, 19.328], [0.094, 4.705, 17.923], [5.233, 9.928, 22.046], [8.737, 4.678, 22.047], [6.931, 6.572, 19.361], [6.931, 8.696, 18.745], [8.971, 7.189, 18.796], [1.926, 3.447, 18.283], [5.169, 10.283, 19.923], [1.732, 3.237, 23.576], [9.638, 8.187, 15.856], [3.484, 3.563, 21.759], [1.759, 4.805, 19.964], [1.767, 9.918, 19.992], [3.4, 6.198, 19.429], [5.284, 5.003, 19.931], [8.732, 0.797, 23.514], [3.484, 8.812, 21.761], [-0.017, 0.831, 21.562], [6.933, 5.225, 17.869], [1.709, 9.569, 14.486], [6.982, 6.09, 21.566], [1.836, 2.795, 16.473], [8.712, 8.76, 17.421], [8.734, 3.239, 23.573], [5.232, 6.049, 23.518], [7.086, 1.029, 14.579], [6.984, 2.094, 23.143], [0.061, 6.09, 19.422], [6.983, 8.812, 21.759], [1.732, 0.795, 23.512], [3.483, 2.09, 23.144], [8.735, 3.706, 18.199], [3.917, 2.341, 18.518], [4.155, 7.812, 15.938], [5.527, 3.148, 16.33], [6.918, 8.345, 16.214], [0.265, 3.427, 14.942], [7.274, 2.476, 13.494], [8.537, 3.197, 16.255], [6.043, 5.936, 15.228], [5.719, 0.376, 17.286], [1.592, 8.44, 16.675], [3.505, 4.842, 17.945], [0.006, 9.835, 17.861], [8.185, 9.429, 14.253], [6.26, 4.177, 13.445], [9.925, 0.913, 16.82], [3.4, 8.021, 13.591], [3.693, 1.433, 15.841]]}, "run_times": ["melt and quench of 2 cells with the learned potential PET-MAD, 64 runs (159 atoms): 2,457 to 6,247 s each on 4 vCPUs (AMD EPYC, Intel Xeon).", "r²SCAN relaxation, 128 runs (159 atoms): 148 to 805 s each on 16 vCPUs (AMD EPYC, Intel Xeon).", "HSE06 single point, 4 runs (159 atoms): 485 to 818 s each on 16 vCPUs (AMD EPYC, Intel Xeon)."]}